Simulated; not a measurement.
{"formula": "CsAsSe2", "space_group": "Pbca", "property": "point defect", "of": {"defect": "interstitial Se"}, "method": {"name": "HSE06 supercell at one k-point, with the atoms held where r²SCAN+rVV10 left them after a search in PBEsol, and corrected for its size", "program": "VASP 6.6.1, with our DFT code for the band gap and the permittivities, and pydefect 0.10.1 for the correction"}, "notes": ["Charges from 0 to −2 were calculated, in a supercell of 64 atoms whose images lie 11.8 Å apart. There, at one mean-value k-point, away from Γ, VASP relaxed nine defect structures with PBEsol, and then, with r²SCAN+rVV10, the best at each charge that the defect held. A relaxation stops, often at its first step in the second functional, once it is predicted to gain under 4 meV more in the first or 8 meV in the second, and that gain is counted. One that runs out of steps may have up to 50 meV left. The size correction (after Kumagai and Oba) uses a static permittivity of 6.9 to 9.1 by axis.", "Only its likeliest places were calculated, so a lower one may have been missed. Only the nearest neighbours are listed, so longer bonds may be left out.", "The remaining notes are on the crystal's structure and ground state.", "A real form can lie above another if it is made at high pressure or temperature. DFT can also misrank two forms, as r²SCAN puts rutile above anatase, and hcp Co above bcc.", "The gap in r²SCAN+rVV10 is typically 20 to 30% too narrow, by our tests."], "caution": "Some of these results are doubtful; see the notes after them.", "structure": {"cell": {"a": 6.806, "b": 9.651, "c": 16.533}, "sites": [["Cs", "8c", 0.1352, 0.1953, 0.0767], ["As", "8c", 0.2379, 0.0294, 0.2847], ["Se", "8c", 0.0155, 0.6323, 0.7153], ["Se", "8c", 0.1353, 0.029, 0.4184]], "relaxed_in": "r²SCAN+rVV10", "starting_structure": "a measured one from the Crystallography Open Database"}, "values": {"host_band_gap_eV": 2.0, "stable_charges": [0, -2], "further_charges_may_be_stable": true, "transition_levels": [{"charges": "0/-2", "above_valence_band_eV": 1.53, "below_conduction_band_eV": 0.47}]}, "ground_state": {"method": "r²SCAN+rVV10", "program": "our DFT code", "energy_above_hull_meV_per_atom": 7, "magnetic_order": "none"}, "notes_on_the_results": {"notes": ["VASP then ran HSE06 on four of the defect's structures and on the perfect cell, with the atoms held. Those are the states that were stable in r²SCAN or might become so, and the hybrid hasn't tested any other charge. The valence-band top is the perfect cell's highest level, moved by r²SCAN's step from its k-point to the true top, and the gap of 2.0 eV is HSE06's by our DFT code.", "As the Fermi level rises through the gap, the defect's charge goes from 0 to −2. (0/−2) lies 1.53 eV above the valence-band top and 0.47 eV below the conduction-band bottom. It takes more than one electron at once (negative U), and there the charge −1 lies 0.22 eV higher. No positive state was found to be stable in the gap.", "Counting from the valence-band top, the study from r²SCAN+rVV10's energies, in the same gap, has (0/−2) at 1.37 eV.", "At a charge of −2, it has 2 As at 2.40 to 2.58 Å, and one Se atom has moved 1.2 Å off its site. At a charge of 0, it has 1 As at 2.36 Å and 1 Se at 2.41 Å, and one Se atom has moved 1.1 Å away from it.", "At a charge of −2 at least one starting structure didn't settle, or rearranged the whole cell, and is left out. No run was made at a positive charge, since the search stops where PBEsol shows no level of the defect's own for more holes, so such a state isn't ruled out.", "The remaining notes are on the crystal's structure and ground state.", "The crystal lies 7 meV per atom above another structure of this formula, a measured one (COD 2208447) in space group P2_1/c."], "on_the_method": {"known_error": "This sort of defect wasn't checked systematically, but donors' levels deeper than 0.1 eV were 0.3 eV from measured ones on average, and anion vacancies' 0.5 eV."}}, "run_times": {"this_property": ["Our DFT code, r²SCAN single point (32 atoms, 12 k-points): 24 s on 4 vCPUs (AMD EPYC).", "Our DFT code, r²SCAN single point (32 atoms, 40 k-points): 21 s on 16 vCPUs (AMD EPYC).", "Our DFT code, r²SCAN single point with band energies, 3 runs (32 atoms): from 23 s (12 k-points, bands at 18 k-points) to 31 s (12 k-points, bands at 39 k-points) on 16 vCPUs, summing to 80 s.", "Our DFT code, HSE06 single point with band energies (32 atoms, 6 k-points, bands at 2 k-points): 4.2 min on 32 vCPUs (Intel Xeon).", "Our DFT code, r²SCAN DFPT Γ-point phonons, permittivity and Born charges with their ground state (32 atoms, 18 k-points, further k-points of its own for the field's response): 8.1 min on 16 vCPUs (Intel Xeon).", "pydefect, finite-size charge corrections, 16 runs: 2 to 5 s each on 4 vCPUs (AMD EPYC), summing to 53 s.", "Its runs, timed or not, include those on the perfect crystal, and the semilocal search for the defect's structures."]}}